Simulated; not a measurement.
{"formula": "Ti5WGa4", "space_group": "P4/mmm", "property": "optical response and colour of a metal", "method": {"name": "r²SCAN", "program": "dft", "known_error": "In our tests on 21 metals, its reflectance near 633 nm missed the measured one by 4 percentage points in the median, but by 19 to 28 in copper, TiN and AuAl₂, and in an earlier test by 38 in VN."}, "notes": ["The spectrum is that of independent particles, without local fields or spin–orbit coupling. The free electrons' damping isn't calculated, but taken as 0.1 eV. The transitions between bands are smeared by 0.1 eV, and their lifetimes, which would smooth peaks and dips, are left out.", "A reflectance is a flat surface's at normal incidence, and the colour is that of its mirror reflection in daylight. They and ε are means over polarisations. The film is free-standing and has that mean ε, and the sunlight is AM1.5G. The sphere is far smaller than the wavelength, and a value for a range is a mean over photon energy.", "These are the figures of the magnetic order that is given, and can change much with that order. The plasma energy and colour can be far off if the moments are false.", "The lowest plasmon is taken as the first energy at which ε₁ rises through zero with an ε₂ under 2, or under 5 if that zero is sharp. The strongest peak of energy loss can lie far higher. Over 8 eV ε₁ often grazes zero, so the plasmon can be many eV wide, and another zero could have counted. Its energy hasn't been tested against measurement.", "The remaining notes are on the crystal's structure and ground state.", "r²SCAN can give a metal moments that are too large, or that the real one lacks, and can choose the wrong order."], "values": {"unscreened_plasma_energy_of_free_electrons_eV": 2.45, "least_unscreened_plasma_energy_over_polarisations_eV": 1.35, "polarisation_of_plasmon_and_onset": "across c", "lowest_plasmon_eV": 18.17, "interband_onset_eV": null, "reflectance_percent": {"450 nm": 51, "550 nm": 53, "633 nm": 56, "650 nm": 56}, "permittivity_at_633_nm": {"ε1": 2.7, "ε2": 26}, "interband_ε2": {"0.5 eV": 35, "0.75 eV": 40, "1 eV": 39, "1.25 eV": 33, "1.5 eV": 34, "2 eV": 25, "3 eV": 17, "5 eV": 12}, "colour_CIELAB": {"L*": 78, "a*": 1, "b*": 2, "C*": 2}, "sunlight_absorbed_by_an_opaque_piece_percent": 44, "daylight_through_a_10_nm_film_percent": 20, "width_of_hyperbolic_range_eV": 0.0, "absorption_of_a_small_sphere_in_water_um2_per_um3": {"400 to 700 nm": 12, "700 to 1350 nm": 3.7}, "mean_interband_ε2_from_800_to_2500_nm": 36}, "structure": {"cell": {"a": 3.303, "c": 14.402}, "sites": [["Ti", "1a", 0, 0, 0], ["Ti", "2g", 0, 0, 0.1954], ["Ti", "2g", 0, 0, 0.3984], ["W", "1d", 0.5, 0.5, 0.5], ["Ga", "2h", 0.5, 0.5, 0.0976], ["Ga", "2h", 0.5, 0.5, 0.2998]], "relaxed_in": "r²SCAN", "starting_structure": "a calculated one from the Alexandria database"}, "ground_state": {"method": "r²SCAN", "program": "dft", "energy_above_hull_meV_per_atom": 74, "magnetic_order": "ferrimagnetic"}, "notes_on_the_results": {"notes": ["The free electrons' plasma energy is 2.45 eV (2.9 across c and 1.3 along c). The plasmon is given for light polarised across c, where the crystal conducts best. That polarisation's ε₁ first rises through zero at 0.45 eV, but with an ε₂ of 38 that is too damped to count as a plasmon. The lowest zero that is sharp, or has little loss, is the plasmon at 18.17 eV.", "Up to 8 eV, the mean ε₂ of the transitions between bands has a local peak of 43 at 0.8 eV. For light polarised across c, the ε₂ of the transitions between bands is already over 1 at 0.3 eV, the lowest energy that is looked at, so no onset is given. A clear window, in which it stays under 1 just above the plasmon, is looked for only where the plasmon lies under 5 eV.", "At 633 nm, depending on the polarisation, it reflects 53% across c and 60% along c, a contrast of 7 points.", "The absorption of a small sphere of it in water has no strong, clear peak between 0.5 and 5 eV, but rises to 44 μm² per μm³ by 5 eV. The sphere's plasmon needs ε₁ near −3.5 and a small ε₂.", "From 2.05 eV to 3.04 eV, ε₁ is negative for one polarisation and positive for another, and that is the widest of several such stretches. But to count as hyperbolic it has to be larger in size than ε₂ in both, and no such range is 0.05 eV wide. Within that stretch it comes nearest at 2.60 eV, where ε is 3.6 + 19i across c and −2.1 + 20i along c."]}, "run_times": {"this_property": ["r²SCAN single point with independent-particle optics (10 atoms, 576 k-points, 288-point k-mesh for the optics, 143 bands, k·p interpolation between the k-points, spin-polarised): 75 s on 16 vCPUs (Intel Xeon)."]}}